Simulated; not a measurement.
{"formula": "BaIrCuAl5", "space_group": "Imm2", "property": "Bader charges", "method": {"name": "r²SCAN, with Bader's analysis of the density", "program": "our DFT code", "known_error": "In our tests on over 100 crystals, our DFT code's and VASP's mean charges of an element differed by 0.01 e in the median, and by about 0.3 e at most, in perchlorates, where our DFT code's match a calculation with all the electrons."}, "notes": ["Sites are numbered by element in the order of the structure's list, and are given only where an element's atoms differ by 0.05 e or more.", "A Bader charge is not an oxidation state: in a salt it's usually smaller, and in an alloy it also counts how the atoms share the space.", "Our own script averages the atoms' charges, and gives any maximum of the density on a bond between two like atoms of a non-metal or metalloid to those atoms.", "Electrons between the atoms, as in an electride, count as an atom's unless the density has a maximum there.", "The values leave out spin–orbit coupling."], "values": {"mean_charges_e": {"Ba": 1.17, "Ir": -4.56, "Cu": -2.73, "Al": 1.22}, "charges_of_unlike_sites_e": {"Al1": 1.31, "Al2": 1.38, "Al3": 1.03}, "mean_basin_volumes_Å3": {"Ba": 25.6, "Ir": 39.9, "Cu": 27.7, "Al": 12.2}}, "structure": {"cell": {"a": 4.126, "b": 7.247, "c": 10.328}, "sites": [["Ba", "2a", 0, 0, 0], ["Ir", "2b", 0, 0.5, 0.2216], ["Cu", "2b", 0, 0.5, 0.7632], ["Al", "2b", 0, 0.5, 0.9904], ["Al", "4d", 0, 0.1862, 0.6634], ["Al", "4d", 0, 0.1885, 0.3333]], "relaxed_in": "r²SCAN", "starting_structure": "a calculated one from the Open Quantum Materials Database"}, "ground_state": {"method": "r²SCAN", "program": "our DFT code", "energy_above_hull_meV_per_atom": 15, "magnetic_order": "none"}, "run_times": {"this_property": ["Our DFT code, r²SCAN single point with Bader charges (8 atoms, 576 k-points): 38 s on 4 vCPUs (AMD EPYC)."]}}